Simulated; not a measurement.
{"formula": "Sr5Bi3", "space_group": "P6_3/mcm", "property": "Raman spectrum", "method": {"name": "harmonic modes at Γ, from force constants by displacements in r²SCAN+rVV10", "program": "The DFT code, with our own scripts for the modes and their symmetries", "known_error": "In our tests on 8 metals, half of 23 measured Raman lines were met within 2.1%, but three were 13 to 15% off."}, "notes": ["Only a few kinds of bond are examined in naming a mode's motion, so it may also stretch others.", "The lines' areas aren't calculated.", "Scattering by magnons is left out.", "The k-points can move a metal's low modes far: in our tests a denser mesh raised one by half in one metal, and made a large imaginary one real in another.", "The vibrations are calculated without spin–orbit coupling, which can shift them with such heavy atoms."], "caution": "Some of these results are doubtful; see the notes after them.", "structure": {"cell": {"a": 9.672, "c": 7.479}, "sites": [["Sr", "4d", "1/3", "2/3", 0], ["Sr", "6g", 0.2518, 0, 0.25], ["Bi", "6g", 0.6097, 0, 0.25]], "relaxed_in": "r²SCAN+rVV10", "starting_structure": "a calculated one from the Materials Project"}, "values": {"lines_allowed_by_symmetry": 10, "strongest_line_cm-1": null, "strongest_line_percent_of_area": null, "strongest_line_efficiency_1e-9_per_cm_per_sr": null, "total_efficiency_1e-9_per_cm_per_sr": null, "lines": [{"frequency_cm-1": 27, "symmetry": "E1g", "kinetic_energy_and_motion": "Sr 83%, Bi 17%; stretches Sr–Bi"}, {"frequency_cm-1": 55, "symmetry": "E1g", "kinetic_energy_and_motion": "Bi 65%, Sr 35%"}, {"frequency_cm-1": 58, "symmetry": "E2g", "kinetic_energy_and_motion": "Bi 71%, Sr 29%"}, {"frequency_cm-1": 70, "symmetry": "E2g", "kinetic_energy_and_motion": "Sr 80%, Bi 20%"}, {"frequency_cm-1": 78, "symmetry": "A1g", "kinetic_energy_and_motion": "Bi 91%"}, {"frequency_cm-1": 84, "symmetry": "E2g", "kinetic_energy_and_motion": "Bi 84%, Sr 16%"}, {"frequency_cm-1": 93, "symmetry": "E1g", "kinetic_energy_and_motion": "Sr 82%, Bi 18%; stretches Sr–Bi"}, {"frequency_cm-1": 112, "symmetry": "E2g", "kinetic_energy_and_motion": "Sr 82%, Bi 18%; stretches Sr–Bi"}, {"frequency_cm-1": 119, "symmetry": "A1g", "kinetic_energy_and_motion": "Sr 91%"}, {"frequency_cm-1": 148, "symmetry": "E2g", "kinetic_energy_and_motion": "Sr 93%; stretches Sr–Bi"}], "optical_modes_by_where_symmetry_allows_them": {"Raman": "2A1g + 3E1g + 5E2g", "infrared": "2A2u + 4E1u", "neither Raman nor infrared": "3A2g + B1g + 3B1u + 2B2g + 2B2u + 3E2u"}}, "ground_state": {"method": "r²SCAN+rVV10", "program": "dft", "energy_above_hull_meV_per_atom": 0, "magnetic_order": "ferromagnetic", "kind_of_order_is_decided_in_this_method": false}, "notes_on_the_results": {"notes": ["In r²SCAN+rVV10 the crystal has no gap, so any laser would be in resonance.", "A separate calculation of its harmonic spectrum, by frozen waves, found no imaginary mode at its own wavevectors.", "The remaining notes are on the crystal's structure and ground state.", "The magnetic order is undecided, since a rougher run with opposed spins, which are slight within the atomic spheres, ended near or below parallel spins and wasn't followed up. DFT often gives a metal weak moments that the real one lacks, so this one's may not be real."]}, "run_times": {"this_property": ["r²SCAN+rVV10 finite-difference Γ-point phonons with their ground state (16 atoms, 175 k-points, spin-polarised): 12 min on 16 vCPUs (AMD EPYC)."]}}